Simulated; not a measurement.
{"formula": "Ba3Ag2Sn9", "space_group": "Immm", "property": "optical response and colour of a metal", "method": {"name": "r²SCAN", "program": "dft", "known_error": "In our tests on 21 metals, its reflectance near 633 nm missed the measured one by 4 percentage points in the median, but by 19 to 28 in copper, TiN and AuAl₂, and in an earlier test by 38 in VN."}, "notes": ["The spectrum is that of independent particles, without local fields or spin–orbit coupling. The free electrons' damping isn't calculated, but taken as 0.1 eV. The transitions between bands are smeared by 0.1 eV, and their lifetimes, which would smooth peaks and dips, are left out.", "A reflectance is a flat surface's at normal incidence, and the colour is that of its mirror reflection in daylight. They and ε are means over polarisations. The film is free-standing and has that mean ε, and the sunlight is AM1.5G. The sphere is far smaller than the wavelength, and a value for a range is a mean over photon energy.", "The lowest plasmon is taken as the first energy at which ε₁ rises through zero with an ε₂ under 2, or under 5 if that zero is sharp. The strongest peak of energy loss can lie far higher. Over 8 eV ε₁ often grazes zero, so the plasmon can be many eV wide, and another zero could have counted. Its energy hasn't been tested against measurement.", "The remaining notes are on the crystal's structure and ground state.", "r²SCAN puts grey tin, the reference for Sn, about 0.1 eV per atom too far below white tin, the metal (against the real difference in Mehl et al., arXiv:2010.07168). So a metal's formation energy can be about 0.1 eV too high for each Sn atom, as our fit to measured intermetallics also finds, with a wide scatter. That changes its energy above the hull only where elemental Sn is a competing phase."], "values": {"unscreened_plasma_energy_of_free_electrons_eV": 3.46, "least_unscreened_plasma_energy_over_polarisations_eV": 2.59, "polarisation_of_plasmon_and_onset": "along c", "lowest_plasmon_eV": 11.18, "interband_onset_eV": null, "reflectance_percent": {"450 nm": 58, "550 nm": 60, "633 nm": 60, "650 nm": 60}, "permittivity_at_633_nm": {"ε1": -0.83, "ε2": 23}, "interband_ε2": {"0.5 eV": 68, "0.75 eV": 35, "1 eV": 27, "1.25 eV": 26, "1.5 eV": 28, "2 eV": 23, "3 eV": 16, "5 eV": 4.4}, "plasmonic_quality_−ε1/ε2_at_633_nm": 0.04, "colour_CIELAB": {"L*": 82, "a*": 0, "b*": 1, "C*": 1}, "sunlight_absorbed_by_an_opaque_piece_percent": 39, "daylight_through_a_10_nm_film_percent": 20, "width_of_hyperbolic_range_eV": 0.0, "absorption_of_a_small_sphere_in_water_um2_per_um3": {"400 to 700 nm": 14, "700 to 1350 nm": 3.8}, "mean_interband_ε2_from_800_to_2500_nm": 33}, "structure": {"cell": {"a": 4.69, "b": 12.261, "c": 14.719}, "sites": [["Ba", "2a", 0, 0, 0], ["Ba", "4i", 0, 0, 0.2843], ["Ag", "4h", 0, 0.1453, 0.5], ["Sn", "2d", 0.5, 0, 0.5], ["Sn", "8l", 0, 0.305, 0.1529], ["Sn", "8l", 0, 0.3348, 0.3745]], "relaxed_in": "r²SCAN", "starting_structure": "a calculated one from the Alexandria database"}, "ground_state": {"method": "r²SCAN", "program": "dft", "energy_above_hull_meV_per_atom": 102, "magnetic_order": "none"}, "notes_on_the_results": {"notes": ["The free electrons' plasma energy is 3.46 eV (2.6 along a, 2.8 along b and 4.6 along c). The plasmon is given for light polarised along c, where the crystal conducts best. With the transitions between bands, the lowest plasmon lies at 11.18 eV, where that polarisation's ε₁ rises through zero and ε₂, with the free electrons' part, is 0.62.", "For light polarised along c, the ε₂ of the transitions between bands is already over 1 at 0.3 eV, the lowest energy that is looked at, so no onset is given. A clear window, in which it stays under 1 just above the plasmon, is looked for only where the plasmon lies under 5 eV.", "At 633 nm, by axis, ε is 6.3 + 29i along a, 3.6 + 25i along b and −12 + 16i along c. Depending on the polarisation, it reflects 57% along a, 55% along b and 68% along c, a contrast of 14 points by the unrounded values.", "The absorption of a small sphere of it in water has no strong, clear peak between 0.5 and 5 eV, but rises to 105 μm² per μm³ by 5 eV. The sphere's plasmon needs ε₁ near −3.5 and a small ε₂.", "From 0.65 eV to 2.32 eV, ε₁ is negative for one polarisation and positive for another. But to count as hyperbolic it has to be larger in size than ε₂ in both, and no such range is 0.05 eV wide. Within that stretch it comes nearest at 1.16 eV, where ε is 16 + 22i along a, 15 + 25i along b and −21 + 29i along c."]}, "run_times": {"this_property": ["r²SCAN single point with independent-particle optics (14 atoms, 135 k-points, 227 bands, k·p interpolation between the k-points): 5.5 min on 4 vCPUs (Intel Xeon)."]}}